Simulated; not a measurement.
{"material": "amorphous SiO₂/largely crystalline HfO₂ with an oxide layer of 75% Pb and 25% Sr", "family": "dipole layers between amorphous silica and largely crystalline hafnia", "design": {"dopant": "Pb", "codopant": "Sr", "share": 25}, "added_cations_1e14_per_cm2": {"Pb": 5.44, "Sr": 1.81}, "method": "Learned potentials made this structure. NEP89 quenched the two films, and PET-MAD relaxed them, and then, with every mass set to 25 u, melted the middle of the stack at 5000 K, held it at 3200 K for 4.5 ps, cooled it to 1400 K in 9 ps and then to 100 K, and relaxed it. r²SCAN at 500 eV (PAW, Γ point, dipole correction) then relaxed it for up to 12 steps, towards 0.12 eV/Å. Atoms tagged 0 stayed where the potentials put them, and those tagged 2 moved as one body. The undoped stacks' and crystalline oxides' values were calculated beforehand in the DFT code, with the same PAW files. A threshold shift is the vacuum step of a blank, which is the same stack with a layer of HfO₂, less this stack's.", "check_against_measurements": "This method missed its check: for six elements, differences between mean shifts were 0.32 V off, where 0.25 was allowed and predicting no change gives 0.44. That supports a large change's direction, and not its size. The other quantities are unchecked. No measured shift was compared for Pb. Measured with Sr alone, in other stacks: the most negative of five caps of unknown dose (Kirsch et al., Applied Physics Letters, 2008), whose shifts were 0.25 to 0.6 V in size (Sivasubramani et al., VLSI Symposium 2007).", "limits": "There is no silicon channel, gate metal or fixed charge, and the layer was put at the interface by hand. The potentials have no explicit long-range electrostatics. PET-MAD's energies favour large dipoles more than r²SCAN's do, so it probably exaggerates differences between layers. The slab's free faces can set its gap. The melt's height is fixed by an assumed volume for each oxide, which the added thickness mostly repeats.", "note": "This is one small glass. Its step scatters from glass to glass by 0.6 to 1.2 V, depending on the layer, so only the mean of many is a prediction. A state's shares are as the DFT code divides it among the atoms, and another division would give other shares.", "zero_of_the_shifts": "The blank only adds HfO₂ to HfO₂, which should shift nothing, yet its vacuum step lies 0.26 ± 0.05 V from that of the stack with no layer, for an unknown cause. So the zero of these shifts is unsure by about that much, and those from the blank were mostly more negative than the measured ones.", "threshold_shift_of_all_cells_V": {"mean": -1.01, "standard_error": 0.082, "cells": 128, "mean_from_the_stack_with_no_layer": -0.745}, "r2SCAN": {"vacuum_step_hafnia_less_silica_eV": -0.969, "slab_gap_eV": 3.906, "highest_filled_state_shares": {"O": 0.7, "Si": 0.01, "Hf": 0.04, "Pb": 0.24, "Sr": 0.0}, "lowest_empty_state_shares": {"O": 0.42, "Si": 0.02, "Hf": 0.15, "Pb": 0.4, "Sr": 0.01}, "threshold_shift_V": -0.396, "largest_force_left_eV_per_angstrom": 0.068, "dopants": {"Pb": {"effective_coordination_number": 3.41, "oxygen_bond_angstrom": 2.331, "share_of_its_oxygens_on_Si": 0.57, "share_of_its_oxygens_on_Hf": 0.52}, "Sr": {"effective_coordination_number": 5.2, "oxygen_bond_angstrom": 2.535, "share_of_its_oxygens_on_Si": 0.55, "share_of_its_oxygens_on_Hf": 0.55}}, "Si_O_Si_bridges": 41, "oxygens_on_one_Si": 14, "O_O_bonds": 0}, "structure_from_the_learned_potentials": {"cell_angstrom": [10.5, 10.5, 30.0], "elements": "O O O O O Si Si O Si Si Si Si O O O O O O Si O O O Si O Si Si O Si Si O O O O O O Si O O O O Si O O O O Si Si Si O O O Si Si Si O O O O O O O Si O O O Si O O Si Si O O Hf O O O Hf Hf O O O O Hf O O Hf O O Hf O Hf O O O Hf O O O O O Hf Hf O O O O O O O Hf O O O O O O O Hf Hf Hf Hf O O O O O Hf O O Hf Hf O O Hf Hf O O Hf Hf O Hf Hf O O O O Pb Pb O O Pb Pb O O O Sr Pb Pb Sr O", "tags": "0001110111010010110000111011001110100011000101001010110000100111100011111221121121211121112222111222211222222112111211222111222222121121121112211111111111111111", "positions_angstrom": [[0.65, 7.372, 8.918], [7.923, 1.244, 9.146], [8.606, 9.774, 6.133], [5.006, 3.678, 15.131], [4.504, 9.221, 12.172], [7.448, 7.255, 10.21], [7.054, 9.508, 6.576], [7.117, 6.13, 11.29], [8.236, 2.835, 9.499], [6.79, 5.958, 12.871], [3.577, 5.791, 7.508], [1.531, 4.955, 16.293], [9.646, 9.429, 8.441], [1.666, 3.479, 5.581], [8.962, 7.833, 10.449], [0.365, 2.667, 7.68], [0.998, 3.582, 19.43], [3.342, 3.387, 13.112], [6.63, 6.561, 7.311], [2.725, 1.775, 7.203], [2.504, 6.864, 6.909], [7.392, 6.573, 8.756], [1.653, 10.193, 13.661], [2.158, 0.296, 12.088], [7.337, 3.236, 12.252], [6.426, 0.661, 8.884], [5.611, 0.354, 10.253], [10.046, 2.486, 11.678], [10.016, 9.482, 6.873], [9.395, 3.806, 5.809], [9.625, 3.214, 10.279], [0.707, 3.232, 12.513], [6.895, 10.172, 12.462], [0.58, 0.2, 6.69], [5.871, 2.775, 12.825], [1.262, 1.297, 7.693], [8.175, 3.65, 8.122], [7.003, 2.709, 5.882], [7.136, 3.296, 10.637], [5.222, 5.363, 12.986], [0.353, 3.848, 6.533], [1.536, 0.612, 9.121], [5.041, 6.431, 7.6], [1.457, 8.607, 13.497], [3.737, 4.37, 6.763], [1.876, 4.159, 13.204], [5.783, 1.675, 6.192], [3.136, 2.977, 6.198], [8.664, 2.332, 12.572], [4.432, 2.27, 5.465], [1.516, 6.58, 16.216], [7.929, 3.869, 6.535], [4.834, 3.88, 13.565], [1.222, 0.206, 10.735], [6.676, 9.743, 8.149], [6.801, 7.912, 6.406], [5.627, 1.62, 7.826], [6.175, 0.134, 5.75], [7.08, 7.19, 13.797], [0.434, 5.36, 7.15], [0.163, 8.031, 6.456], [10.181, 8.476, 9.622], [0.722, 9.16, 10.637], [7.657, 4.573, 13.14], [1.526, 4.25, 14.819], [0.928, 6.899, 7.362], [2.892, 5.455, 8.94], [7.207, 5.324, 6.425], [5.829, 9.613, 11.364], [10.338, 3.438, 18.279], [0.32, 0.472, 14.079], [10.406, 1.018, 11.173], [7.123, 2.551, 19.238], [1.498, 0.158, 22.523], [10.243, 8.263, 24.533], [3.051, 6.755, 20.934], [3.704, 10.019, 16.839], [3.246, 1.575, 23.006], [2.013, 5.576, 12.488], [9.952, 1.373, 20.909], [6.747, 0.205, 24.477], [2.336, 8.789, 18.192], [10.244, 6.823, 23.009], [3.016, 1.29, 17.614], [3.419, 4.246, 20.21], [8.415, 5.47, 20.365], [4.994, 7.938, 22.719], [5.462, 3.926, 18.601], [1.881, 8.396, 20.185], [5.449, 1.419, 18.762], [4.995, 9.411, 24.108], [8.506, 5.409, 22.523], [3.245, 0.206, 24.479], [8.492, 7.935, 22.721], [3.114, 6.889, 17.587], [3.379, 9.468, 20.636], [1.515, 6.609, 18.992], [6.741, 8.264, 24.535], [4.994, 2.689, 22.716], [6.746, 5.454, 24.478], [4.995, 4.161, 24.106], [5.164, 5.256, 20.308], [2.859, 10.376, 14.81], [10.248, 5.454, 24.483], [3.245, 5.456, 24.481], [3.246, 8.265, 24.533], [8.506, 0.158, 22.523], [1.497, 5.408, 22.524], [10.247, 0.203, 24.481], [1.637, 5.229, 20.451], [6.869, 4.122, 20.606], [8.495, 2.686, 22.721], [5.097, 9.44, 18.45], [8.144, 6.586, 18.758], [2.854, 4.725, 17.244], [1.494, 7.936, 22.722], [4.904, 6.601, 18.738], [3.822, 2.665, 18.81], [3.243, 6.826, 23.008], [6.742, 6.825, 23.009], [1.495, 9.411, 24.108], [6.685, 6.656, 20.836], [8.171, 0.769, 18.808], [3.619, 1.63, 20.555], [5.0, 0.162, 22.522], [10.247, 3.014, 24.53], [8.495, 9.41, 24.108], [6.743, 3.015, 24.532], [1.498, 2.686, 22.719], [1.497, 4.16, 24.108], [8.7, 10.339, 20.475], [3.247, 3.014, 24.532], [6.854, 9.284, 20.416], [6.54, 7.968, 18.939], [6.744, 1.576, 23.007], [10.272, 6.19, 20.873], [7.69, 8.885, 17.586], [8.498, 4.16, 24.107], [5.066, 0.055, 20.316], [6.8, 1.349, 20.919], [7.089, 0.28, 17.019], [10.246, 1.573, 23.006], [4.996, 5.411, 22.522], [7.281, 2.429, 17.107], [0.131, 4.537, 17.082], [3.928, 8.033, 16.222], [1.184, 0.957, 19.535], [9.714, 1.927, 15.308], [8.267, 0.179, 15.466], [8.929, 3.839, 19.06], [8.502, 9.138, 13.622], [2.698, 6.764, 10.64], [10.37, 9.148, 19.974], [5.375, 0.165, 15.999], [6.363, 8.398, 10.429], [4.852, 0.68, 13.686], [6.53, 4.443, 16.492], [3.384, 7.606, 13.848], [10.014, 7.695, 17.7], [10.444, 1.958, 17.69]]}, "structure_after_r2SCAN": {"cell_angstrom": [10.5, 10.5, 30.0], "elements": "O O O O O Si Si O Si Si Si Si O O O O O O Si O O O Si O Si Si O Si Si O O O O O O Si O O O O Si O O O O Si Si Si O O O Si Si Si O O O O O O O Si O O O Si O O Si Si O O Hf O O O Hf Hf O O O O Hf O O Hf O O Hf O Hf O O O Hf O O O O O Hf Hf O O O O O O O Hf O O O O O O O Hf Hf Hf Hf O O O O O Hf O O Hf Hf O O Hf Hf O O Hf Hf O Hf Hf O O O O Pb Pb O O Pb Pb O O O Sr Pb Pb Sr O", "tags": "0001110111010010110000111011001110100011000101001010110000100111100011111221121121211121112222111222211222222112111211222111222222121121121112211111111111111111", "positions_angstrom": [[0.65, 7.372, 8.918], [7.923, 1.244, 9.146], [8.606, 9.774, 6.133], [4.773, 4.111, 14.94], [4.353, 9.218, 11.986], [7.469, 7.27, 10.197], [7.054, 9.508, 6.576], [7.27, 6.128, 11.275], [8.178, 2.845, 9.49], [6.735, 5.974, 12.789], [3.577, 5.791, 7.508], [1.472, 5.045, 15.983], [9.646, 9.429, 8.441], [1.666, 3.479, 5.581], [8.95, 7.893, 10.441], [0.365, 2.667, 7.68], [0.761, 3.903, 19.079], [3.278, 3.414, 12.858], [6.63, 6.561, 7.311], [2.725, 1.775, 7.203], [2.504, 6.864, 6.909], [7.392, 6.573, 8.756], [1.397, 10.305, 13.547], [2.023, 0.415, 12.028], [7.242, 3.248, 12.215], [6.426, 0.661, 8.884], [5.562, 0.347, 10.211], [9.948, 2.432, 11.593], [10.016, 9.482, 6.873], [9.395, 3.806, 5.809], [9.565, 3.236, 10.242], [0.654, 3.12, 12.39], [6.742, 10.199, 12.412], [0.58, 0.2, 6.69], [5.778, 2.82, 12.801], [1.262, 1.297, 7.693], [8.175, 3.65, 8.122], [7.003, 2.709, 5.882], [7.051, 3.311, 10.596], [5.162, 5.396, 12.619], [0.353, 3.848, 6.533], [1.536, 0.612, 9.121], [5.041, 6.431, 7.6], [1.357, 8.709, 13.445], [3.737, 4.37, 6.763], [1.789, 4.141, 12.975], [5.783, 1.675, 6.192], [3.136, 2.977, 6.198], [8.562, 2.32, 12.479], [4.432, 2.27, 5.465], [1.641, 6.64, 15.71], [7.929, 3.869, 6.535], [4.72, 4.007, 13.362], [1.126, 0.219, 10.675], [6.676, 9.743, 8.149], [6.801, 7.912, 6.406], [5.627, 1.62, 7.826], [6.175, 0.134, 5.75], [6.91, 7.152, 13.798], [0.434, 5.36, 7.15], [0.163, 8.031, 6.456], [10.185, 8.474, 9.616], [0.734, 9.152, 10.623], [7.553, 4.563, 13.143], [1.475, 4.231, 14.581], [0.928, 6.899, 7.362], [2.892, 5.455, 8.94], [7.207, 5.324, 6.425], [5.747, 9.582, 11.298], [10.136, 3.747, 17.902], [-0.024, 0.466, 13.872], [10.248, 0.962, 11.036], [6.91, 2.933, 18.79], [1.271, 0.539, 22.038], [10.016, 8.644, 24.048], [2.802, 7.149, 20.447], [3.473, 10.411, 16.468], [3.018, 1.955, 22.521], [1.834, 5.535, 12.223], [9.721, 1.745, 20.428], [6.52, 0.585, 23.992], [2.149, 9.112, 17.739], [10.016, 7.204, 22.524], [2.755, 1.639, 17.252], [3.223, 4.64, 19.774], [8.216, 5.842, 19.896], [4.767, 8.318, 22.234], [5.3, 4.32, 18.165], [1.647, 8.765, 19.735], [5.238, 1.814, 18.249], [4.768, 9.792, 23.623], [8.279, 5.79, 22.038], [3.018, 0.586, 23.994], [8.265, 8.316, 22.236], [2.941, 7.252, 17.19], [3.154, 9.844, 20.144], [1.279, 6.953, 18.489], [6.514, 8.644, 24.05], [4.767, 3.07, 22.231], [6.519, 5.834, 23.993], [4.768, 4.541, 23.621], [4.982, 5.607, 19.85], [2.53, 10.732, 14.646], [10.021, 5.835, 23.998], [3.018, 5.836, 23.996], [3.019, 8.646, 24.048], [8.279, 0.538, 22.038], [1.27, 5.788, 22.039], [10.02, 0.584, 23.996], [1.425, 5.593, 19.98], [6.683, 4.494, 20.176], [8.268, 3.067, 22.236], [4.931, 9.841, 17.999], [7.93, 6.947, 18.289], [2.681, 4.765, 17.044], [1.267, 8.317, 22.237], [4.709, 6.965, 18.28], [3.598, 3.117, 18.295], [3.016, 7.206, 22.523], [6.515, 7.205, 22.524], [1.268, 9.791, 23.623], [6.478, 7.03, 20.358], [7.918, 1.134, 18.366], [3.397, 2.025, 20.076], [4.773, 0.542, 22.038], [10.02, 3.394, 24.045], [8.268, 9.79, 23.623], [6.516, 3.396, 24.047], [1.271, 3.067, 22.234], [1.27, 4.54, 23.623], [8.484, 10.702, 20.003], [3.02, 3.395, 24.047], [6.643, 9.656, 19.97], [6.329, 8.34, 18.505], [6.517, 1.957, 22.522], [10.062, 6.589, 20.39], [7.458, 9.243, 17.135], [8.271, 4.54, 23.622], [4.833, 0.47, 19.844], [6.544, 1.738, 20.444], [6.759, 0.654, 16.647], [10.019, 1.954, 22.521], [4.769, 5.791, 22.037], [7.124, 2.794, 16.657], [-0.006, 4.817, 16.694], [3.76, 8.396, 15.831], [1.042, 1.301, 19.172], [9.494, 2.19, 15.045], [7.989, 0.536, 15.128], [8.72, 4.211, 18.608], [8.338, 9.326, 13.635], [2.749, 6.796, 10.59], [10.118, 9.5, 19.484], [5.094, 0.552, 15.538], [6.322, 8.352, 10.417], [4.412, 0.843, 13.212], [6.487, 4.861, 16.089], [3.236, 7.616, 13.702], [9.735, 8.109, 17.265], [10.236, 2.255, 17.351]]}, "run_times": ["melt and quench of 2 cells with the learned potential PET-MAD, 64 runs (160 atoms): 2,044 to 4,398 s each on 4 vCPUs (AMD EPYC, Intel Xeon).", "r²SCAN relaxation, 128 runs (160 atoms): 132 to 1,260 s each on 16 vCPUs (AMD EPYC, Intel Xeon).", "HSE06 single point, 4 runs (160 atoms): 402 to 963 s each on 16 vCPUs (AMD EPYC, Intel Xeon)."]}